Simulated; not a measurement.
{"formula": "Ca2PtSi2", "space_group": "P4/mbm", "property": "electric field gradients and quadrupole couplings", "method": {"name": "r²SCAN", "program": "dft", "known_error": "These runs use's own PAW data, which differ from the ground state's."}, "notes": ["The gradients are for atoms at rest. Vzz is the tensor's principal value of largest size. A coupling is the size of eQVzz/h, for the isotope's tabulated quadrupole moment Q (Stone, IAEA, INDC(NDS)-0833, 2021).", "Spin–orbit coupling is left out, which can move the gradients at and beside Pt. In our tests it moved some heavy elements' by next to nothing, and Bi's in Bi₂Se₃ by over half.", "We haven't compared a gradient at Pt with measurement, so the known error doesn't cover it."], "caution": "Some of these results are doubtful; see the notes after them.", "values": {"sites": {"Ca": {"Vzz_1e21_V_per_m2": -1.94, "asymmetry": 0.39, "isotope": "43Ca", "quadrupole_coupling_size_MHz": 1.91, "highest_NQR_line_MHz": 0.404}, "Pt": {"Vzz_1e21_V_per_m2": 16.2, "asymmetry": 0.0, "Vzz_axis": "along c"}, "Si": {"Vzz_1e21_V_per_m2": -3.64, "asymmetry": 0.49}}}, "structure": {"cell": {"a": 6.508, "c": 4.671}, "sites": [["Ca", "4g", 0.173, 0.673, 0], ["Pt", "2b", 0, 0, 0.5], ["Si", "4h", 0.3662, 0.8662, 0.5]], "relaxed_in": "r²SCAN", "starting_structure": "a calculated one from the Alexandria database"}, "ground_state": {"method": "r²SCAN", "program": "dft", "energy_above_hull_meV_per_atom": 81, "magnetic_order": "none"}, "notes_on_the_results": {"notes": ["By Löwdin's projections in the DFT code, Pt's d orbitals hold 8.98 electrons, and dxy + dx²−y² − (dxz + dyz)/2 − dz² is −0.30, with z along the axis of Vzz. These counts move charge from anions to cations, so they compare only between sites with like neighbours, and to about 0.03 electron. A positive imbalance makes Vzz more positive, but uneven p orbitals, which aren't counted, often outweigh it.", "The gradient at Pt is what is left of large parts that cancel.", "At Ca and Si, a coarser mesh of k-points may change the gradient by up to a quarter, or by 0.04 × 10²¹ V/m² where it is small.", "The remaining notes are on the crystal's structure and ground state.", "Another structure of this formula, one from OQMD in space group C2/m, lies 47 meV per atom below the crystal."]}, "run_times": {"this_property": ["r²SCAN single point with electric field gradients (10 atoms, 1,944 k-points): 61 s on 4 vCPUs (Intel Xeon).", "r²SCAN single point with electric field gradients on a coarser k-mesh as a check (10 atoms, 900 k-points): 36 s on 4 vCPUs (Intel Xeon).", "r²SCAN single point (10 atoms, 432 k-points): 20 s on 4 vCPUs (Intel Xeon).", "Together these used 7.8 vCPU-minutes."]}}